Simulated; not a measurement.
{"formula": "FrKHfO3", "space_group": "Cmcm", "property": "relaxed structure and formation energy", "method": {"name": "r²SCAN", "program": "dft", "known_error": "On oxides and halides in our tests, it missed measured formation enthalpies by 0.07 eV per atom and volumes by 1% on average."}, "notes": ["A learned potential took the relaxation's first steps, and DFT finished it. No distortion of lower symmetry was looked for, except any that an order of spins or orbitals brings, so the crystal may be unstable against one.", "The values with spin–orbit coupling rest on a further run, with no atom moved. All the others leave it out.", "The hull is built from a list of measured and predicted phases of these elements, in the same method. Most of those were relaxed by a learned potential and then loosely by DFT, which in a few left the potential's cell as it was.", "A label such as O1 counts that element's sites, in the structure's order.", "The formation energy is relative to bcc Fr (a calculated form, as the solid has never been made), bcc K, hcp Hf and O₂ molecules.", "Nearly all the compounds of Fr from which the hull is built are copies of like elements' compounds, so a missing competing phase is likelier than usual.", "Francium has no stable isotope, so this crystal is radioactive.", "The gap in r²SCAN is typically 20 to 30% too narrow, by our tests."], "caution": "Some of these results are doubtful; see the notes after them.", "structure": {"cell": {"a": 6.527, "b": 12.503, "c": 5.966}, "sites": [["Fr", "4c", 0, 0.2377, 0.25], ["K", "4c", 0, 0.9182, 0.25], ["Hf", "4c", 0, 0.5488, 0.25], ["O", "4c", 0, 0.7015, 0.25], ["O", "8e", 0.298, 0, 0]], "relaxed_in": "r²SCAN", "before_relaxation": {"source": "a guess, made by putting other elements into another crystal's structure, with its cell estimated from like compounds, by learned potentials and a fit to DFT's volumes", "space_group": "C2/c", "cell": {"a": 6.543, "b": 12.667, "c": 5.96, "beta": 92.23}, "sites": [["Fr", "4e", 0, 0.2395, 0.25], ["K", "4e", 0, 0.9166, 0.25], ["Hf", "4e", 0, 0.5504, 0.25], ["O", "4e", 0, 0.7032, 0.25], ["O", "8f", 0.2028, 0.4933, 0.4993]]}}, "values": {"formation_energy_eV_per_atom": -2.695, "energy_above_hull_meV_per_atom": 0, "band_gap_eV": 3.91, "gap_is_direct": false, "least_direct_gap_eV": 3.99, "density_g_per_cm3": 6.67, "volume_Å3_per_atom": 20.29, "magnetic_order": "none", "formation_energy_with_spin_orbit_eV_per_atom": -2.695, "band_gap_with_spin_orbit_eV": 3.9, "least_direct_gap_with_spin_orbit_eV": 3.97, "dimensions_of_bonding": 3, "is_polar": false, "nearest_neighbours_Å": {"Hf–O": 1.91, "K–O": 2.66, "Fr–O": 3.08}, "neighbours": {"Fr": "4 O (2 at 3.08 and 2 at 3.29 Å) [FrO₄, with angles of 92, 151 and 164°; 8 more O at 3.84 to 3.85 Å]", "K": "5 O (4 at 2.66 and 1 at 2.71 Å) [distorted KO₅ square pyramid]", "Hf": "5 O (1 at 1.91 and 4 at 2.08 Å) [HfO₅ square pyramid]", "O1": "1 Hf at 1.91 Å, 1 K at 2.71 Å and 4 Fr (2 at 3.08 and 2 at 3.29 Å)", "O2": "2 Hf at 2.08 Å (101° apart) and 2 K at 2.66 Å"}, "shortest_distances_of_other_pairs_Å": {"Hf–Hf": 3.22, "Fr–K": 3.56, "K–K": 3.62, "K–Hf": 3.65, "Fr–Hf": 3.89}, "lowest_mixture_of_other_formulas": [{"formula": "Fr2HfO3", "space_group": "Cmcm", "share_of_atoms": 0.5, "formation_energy_eV_per_atom": -2.622, "structure_is_by_analogy": true}, {"formula": "K2HfO3", "space_group": "P6_3/mcm", "share_of_atoms": 0.5, "formation_energy_eV_per_atom": -2.722, "structure_is_from": "the Materials Project"}], "energy_above_that_mixture_meV_per_atom": -23}, "notes_on_the_results": {"notes": ["The crystal's relaxation began in space group C2/c with 12 atoms in the primitive cell, and ended within 0.03 Å of the higher symmetry of space group Cmcm.", "Through its 5 O, Hf shares edges with 2 Hf. That count leaves out Fr and K.", "Another structure of this formula, one built by analogy with a form of CsKHfO₃, in space group C2/c, is level with the crystal, and has nearly the same volume.", "No moments survive from a start with parallel spins.", "The band gap is indirect, from the zone-boundary point k = (0, 1, 0) to Γ. The least direct gap lies at Γ. Here k is in the reciprocal axes of the conventional cell."]}, "run_times": {"relaxation_and_ground_state": ["The learned potential PET-MAD, first guess at the structure, which DFT may not use (12 atoms): 8 s on 4 vCPUs (AMD EPYC).", "r²SCAN single point, 2 runs (12 atoms): 20 s (36 k-points) and 45 s (45 k-points, spin-polarised) on 4 vCPUs (Intel Xeon).", "r²SCAN relaxation, 2 runs (12 atoms): 25 s (160 k-points, 2 steps) and 83 s (45 k-points, 16 steps) on 16 vCPUs (Intel Xeon).", "r²SCAN single point with band energies (12 atoms, 45 k-points, bands at 92 k-points): 9 s on 16 vCPUs (AMD EPYC).", "r²SCAN single point with band energies (12 atoms, 45 k-points, bands at 10 k-points): 20 s on 4 vCPUs (Intel Xeon).", "r²SCAN+SOC single point with band energies (12 atoms, 36 k-points, bands at 12 k-points): 48 s on 16 vCPUs (Intel Xeon).", "Together these used 50 vCPU-minutes."]}}